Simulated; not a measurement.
{"formula": "CuAgIn2", "space_group": "Amm2", "property": "optical response and colour of a metal", "method": {"name": "r²SCAN", "program": "dft", "known_error": "In our tests on 21 metals, its reflectance near 633 nm missed the measured one by 4 percentage points in the median, but by 19 to 28 in copper, TiN and AuAl₂, and in an earlier test by 38 in VN."}, "notes": ["The spectrum is that of independent particles, without local fields or spin–orbit coupling. The free electrons' damping isn't calculated, but taken as 0.1 eV. The transitions between bands are smeared by 0.1 eV, and their lifetimes, which would smooth peaks and dips, are left out.", "A reflectance is a flat surface's at normal incidence, and the colour is that of its mirror reflection in daylight. They and ε are means over polarisations. The film is free-standing and has that mean ε, and the sunlight is AM1.5G. The sphere is far smaller than the wavelength, and a value for a range is a mean over photon energy.", "r²SCAN puts the filled d bands of Cu and Ag too high, so any transitions from them begin too low, in a true metal by some tenths of an eV.", "The lowest plasmon is taken as the first energy at which ε₁ rises through zero with an ε₂ under 2, or under 5 if that zero is sharp. The strongest peak of energy loss can lie far higher. Over 8 eV ε₁ often grazes zero, so the plasmon can be many eV wide, and another zero could have counted. Its energy hasn't been tested against measurement."], "values": {"unscreened_plasma_energy_of_free_electrons_eV": 8.03, "least_unscreened_plasma_energy_over_polarisations_eV": 7.56, "polarisation_of_plasmon_and_onset": "none, as they are those of the mean ε", "lowest_plasmon_eV": 10.82, "interband_onset_eV": null, "reflectance_percent": {"450 nm": 78, "550 nm": 76, "633 nm": 76, "650 nm": 76}, "permittivity_at_633_nm": {"ε1": -20, "ε2": 21}, "interband_ε2": {"0.5 eV": 89, "0.75 eV": 86, "1 eV": 41, "1.25 eV": 24, "1.5 eV": 19, "2 eV": 19, "3 eV": 8.0, "5 eV": 2.7}, "plasmonic_quality_−ε1/ε2_at_633_nm": 0.98, "colour_CIELAB": {"L*": 90, "a*": 0, "b*": -1, "C*": 1}, "sunlight_absorbed_by_an_opaque_piece_percent": 19, "daylight_through_a_10_nm_film_percent": 18, "width_of_hyperbolic_range_eV": 0.0, "absorption_of_a_small_sphere_in_water_um2_per_um3": {"400 to 700 nm": 9.9, "700 to 1350 nm": 2.3}, "mean_interband_ε2_from_800_to_2500_nm": 50}, "structure": {"cell": {"a": 4.335, "b": 3.45, "c": 10.32}, "sites": [["Cu", "2a", 0, 0, 0], ["Ag", "2b", 0.5, 0, 0.1531], ["In", "2a", 0, 0, 0.7368], ["In", "2b", 0.5, 0, 0.4281]], "relaxed_in": "r²SCAN", "starting_structure": "a calculated one from the Alexandria database"}, "ground_state": {"method": "r²SCAN", "program": "dft", "energy_above_hull_meV_per_atom": 101, "magnetic_order": "none"}, "notes_on_the_results": {"notes": ["The free electrons' plasma energy is 8.03 eV (8.2 along a, 8.3 along b and 7.6 along c). With the transitions between bands, the lowest plasmon lies at 10.82 eV, where the mean ε₁ rises through zero and ε₂, with the free electrons' part, is 0.85.", "The mean ε₂ of the transitions between bands is already over 1 at 0.3 eV, the lowest energy that is looked at, so no onset is given. A clear window, in which it stays under 1 just above the plasmon, is looked for only where the plasmon lies under 5 eV.", "At 633 nm, by axis, ε is −18 + 17i along a, −30 + 15i along b and −13 + 30i along c. Depending on the polarisation, it reflects 75% along a, 86% along b and 69% along c, a contrast of 17 points.", "The absorption of a small sphere of it in water has no strong, clear peak between 0.5 and 5 eV, but rises to 183 μm² per μm³ by 5 eV. The sphere's plasmon needs ε₁ near −3.5 and a small ε₂.", "The remaining notes are on the crystal's structure and ground state.", "The crystal's relaxation began in space group Pm with 4 atoms in the primitive cell, and ended within 0.03 Å of the higher symmetry of space group Amm2."]}, "run_times": {"this_property": ["r²SCAN single point with independent-particle optics (4 atoms, 756 k-points, 378-point k-mesh for the optics, 57 bands, k·p interpolation between the k-points): 70 s on 4 vCPUs (AMD EPYC)."]}}